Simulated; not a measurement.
{"series": "Core levels of the products of the adsorption of chlorinating gases on Si(100)-(2×1), with one F on each dimer atom", "what_changes": "the gas", "about": "These values are gathered from the members' own records, and the series may have further members that aren't given here. A pair of members is compared in the methods that have both. The methods disagree on it if two put it in opposite orders, each by more than any stated margin, and it's otherwise too close to tell if one is within that margin. Signs are counted likewise. A percentage is null where the mean size is within the margin. Agreement between methods doesn't show that they're right.", "quantities": [{"quantity": "Cl 2p3/2 binding energy from the clean face's vacuum level, in eV", "methods_and_checks": ["Plane-wave PAW DFT in VASP 6.6.1, as the difference of total energies with and without a core hole, corrected on a surface for the hole's periodic images. Each functional takes the same structure, which r²SCAN+rVV10 in our DFT code relaxed, mostly from a learned potential's proposal. Each element's binding energies are tied to one measured line, so the functionals' agreement on their size shows little, and it's their changes between members that test them. The runs have a frozen core, and on our test molecules r²SCAN's 2p shifts of Al, Si, P and S were on average 6 to 7% larger than all-electron PySCF's, by up to 0.6 eV, and some metals' were off by as large a share or more. A small shift whose initial- and final-state parts nearly cancel can be off by a larger one. A member with unlike atoms of an element gives the sort that its note names. Unless the quantity names an element, that atom can be of another element from one member to the next, as the one that binds comes first. Outside metals each face has its own zero, its vacuum level, so a change of binding energy between faces includes that of their potentials, and spectra wouldn't show it as it stands. Members can differ in their site and coverage, and their own records have the known errors."], "members": [{"member": "Cl2", "note": "2p3/2 of Cl, bonded to Si of the surface", "r²SCAN": 205.41, "HSE06": 205.45, "PBEsol": 205.35}, {"member": "BCl3", "note": "2p3/2 of Cl, bonded to Si of the surface; its sort is unchecked against measurements", "r²SCAN": 205.17, "HSE06": 205.2, "PBEsol": 205.1}], "agreement": {"margin": 0.1, "all methods": {"on_each_member's_sign": {"agree": 2, "disagree": 0}, "on_each_pair's_order": {"agree": 1, "disagree": 0}}, "HSE06 against r²SCAN": {"on_each_member's_sign": {"agree": 2, "disagree": 0}, "on_each_pair's_order": {"agree": 1, "disagree": 0}, "mean_difference": 0.035, "mean_absolute_difference_as_percent_of_the_mean_size": 0.0, "mean_absolute_difference_in_changes_between_members_as_percent_of_their_mean_size": 4.2}, "PBEsol against r²SCAN": {"on_each_member's_sign": {"agree": 2, "disagree": 0}, "on_each_pair's_order": {"agree": 1, "disagree": 0}, "mean_difference": -0.065, "mean_absolute_difference_as_percent_of_the_mean_size": 0.0, "mean_absolute_difference_in_changes_between_members_as_percent_of_their_mean_size": 4.2}}}, {"quantity": "shift of the named atom's line from the free molecule's, in eV", "methods_and_checks": ["Plane-wave PAW DFT in VASP 6.6.1, as the difference of total energies with and without a core hole, corrected on a surface for the hole's periodic images. Each functional takes the same structure, which r²SCAN+rVV10 in our DFT code relaxed, mostly from a learned potential's proposal. Each element's binding energies are tied to one measured line, so the functionals' agreement on their size shows little, and it's their changes between members that test them. The runs have a frozen core, and on our test molecules r²SCAN's 2p shifts of Al, Si, P and S were on average 6 to 7% larger than all-electron PySCF's, by up to 0.6 eV, and some metals' were off by as large a share or more. A small shift whose initial- and final-state parts nearly cancel can be off by a larger one. A member with unlike atoms of an element gives the sort that its note names. Unless the quantity names an element, that atom can be of another element from one member to the next, as the one that binds comes first. Outside metals each face has its own zero, its vacuum level, so a change of binding energy between faces includes that of their potentials, and spectra wouldn't show it as it stands. Members can differ in their site and coverage, and their own records have the known errors."], "members": [{"member": "Cl2", "note": "2p3/2 of Cl, bonded to Si of the surface; counted from free Cl2's Cl bonded to Cl", "r²SCAN": -2.51, "HSE06": -2.45, "PBEsol": -2.56}, {"member": "BCl3", "note": "1s of B in BCl2, bonded to 2 Cl, and to F of the surface; counted from free BCl3's B bonded to 3 Cl; its own record has a doubt; its sort is unchecked against measurements. Its energy was slow to settle, probably as electrons drifted into a level that the hole pulls down, so every functional's value may include some or all of that transfer. Its values, but for PBEsol's, are from a second start, which stops sooner, with less transfer of electrons, and where a transfer is real the first may be the better.", "HSE06": -0.05, "PBEsol": -0.17}]}, {"quantity": "shift from the substrate's own line, of a surface atom that the species has changed, in eV", "methods_and_checks": ["Plane-wave PAW DFT in VASP 6.6.1, as the difference of total energies with and without a core hole, corrected on a surface for the hole's periodic images. Each functional takes the same structure, which r²SCAN+rVV10 in our DFT code relaxed, mostly from a learned potential's proposal. Each element's binding energies are tied to one measured line, so the functionals' agreement on their size shows little, and it's their changes between members that test them. The runs have a frozen core, and on our test molecules r²SCAN's 2p shifts of Al, Si, P and S were on average 6 to 7% larger than all-electron PySCF's, by up to 0.6 eV, and some metals' were off by as large a share or more. A small shift whose initial- and final-state parts nearly cancel can be off by a larger one. A member with unlike atoms of an element gives the sort that its note names. Unless the quantity names an element, that atom can be of another element from one member to the next, as the one that binds comes first. Outside metals each face has its own zero, its vacuum level, so a change of binding energy between faces includes that of their potentials, and spectra wouldn't show it as it stands. Members can differ in their site and coverage, and their own records have the known errors."], "members": [{"member": "Cl2", "note": "2p3/2 of surface Si bonded to F and 2 Si, and to Cl of the species", "r²SCAN": 2.0, "HSE06": 1.98, "PBEsol": 1.79}, {"member": "BCl3", "note": "2p3/2 of surface Si bonded to 3 Si, and to Cl of the species; its sort is unchecked against measurements", "r²SCAN": 0.87, "HSE06": 0.86, "PBEsol": 0.78}], "agreement": {"margin": 0.1, "all methods": {"on_each_member's_sign": {"agree": 2, "disagree": 0}, "on_each_pair's_order": {"agree": 1, "disagree": 0}}, "HSE06 against r²SCAN": {"on_each_member's_sign": {"agree": 2, "disagree": 0}, "on_each_pair's_order": {"agree": 1, "disagree": 0}, "mean_difference": -0.015, "mean_absolute_difference_as_percent_of_the_mean_size": 1.0, "mean_absolute_difference_in_changes_between_members_as_percent_of_their_mean_size": 0.9}, "PBEsol against r²SCAN": {"on_each_member's_sign": {"agree": 2, "disagree": 0}, "on_each_pair's_order": {"agree": 1, "disagree": 0}, "mean_difference": -0.15, "mean_absolute_difference_as_percent_of_the_mean_size": 10.5, "mean_absolute_difference_in_changes_between_members_as_percent_of_their_mean_size": 10.6}}}]}